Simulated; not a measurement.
{"formula": "Sr2Ag", "space_group": "I4/mcm", "property": "plasma frequency and Fermi velocity", "method": {"name": "r²SCAN", "program": "The DFT code and BoltzTraP2 26.3.1", "known_error": "In our tests on 28 metals, its plasma frequencies missed the measured ones by 13% in the median and were mostly too high, most of all in the magnets Fe and FeSn, at 1.7 and 2.6 times the measured."}, "notes": ["BoltzTraP2 interpolated the bands from 244 irreducible k-points. The sums over the Fermi surface are at 300 K, without spin–orbit coupling. The plasma frequency is Drude's, unscreened. All electrons are taken to have one mean free path λ, which isn't calculated. Correlations that make electrons heavier are left out."], "structure": {"cell": {"a": 7.919, "c": 7.315}, "sites": [["Sr", "8h", 0.1815, 0.6815, 0], ["Ag", "4a", 0, 0, 0.25]], "relaxed_in": "r²SCAN", "starting_structure": "a calculated one from the Alexandria database"}, "values": {"plasma_frequency_eV": 3.64, "rms_fermi_velocity_1e5_m_per_s": 4.86, "resistivity_times_mean_free_path_1e-16_ohm_m2": 19.6, "lowest_plasma_frequency_eV": 3.63, "highest_plasma_frequency_eV": 3.65, "resistivity_times_mean_free_path_along_best_axis_1e-16_ohm_m2": 19.6, "resistivity_times_mean_free_path_along_worst_axis_1e-16_ohm_m2": 19.6}, "ground_state": {"method": "r²SCAN", "program": "dft", "energy_above_hull_meV_per_atom": 31, "magnetic_order": "none"}, "notes_on_the_results": {"notes": ["The plasma frequency is 3.63 eV in the ab plane and 3.65 along c, with a root mean square of 3.64. On their own k-mesh, these sums have 0.82 states per eV and atom at the Fermi level.", "The remaining notes are on the crystal's structure and ground state.", "Another structure of this formula, one from Alexandria in space group C2/m, lies 23 meV per atom below the crystal."]}, "run_times": {"this_property": ["r²SCAN single point with band energies, 2 runs (6 atoms, 192 k-points): 13 s (bands at 40 k-points) and 24 s (bands at 94 k-points) on 4 vCPUs (AMD EPYC).", "r²SCAN single point with band energies, 3 runs (6 atoms, 192 k-points): from 10 s (bands at 244 k-points) to 15 s (bands at 320 k-points) on 16 vCPUs (AMD EPYC), summing to 38 s.", "BoltzTraP2, band interpolation and Boltzmann transport, 3 runs (6 atoms, 5 bands): from 4 s (94 irreducible k-points) to 7 s (40 irreducible k-points) on 4 vCPUs (Intel Xeon), summing to 16 s.", "Together these used 14 vCPU-minutes."]}}